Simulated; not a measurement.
{"formula": "Ba3ZrRu2O9", "space_group": "P6_3/mmc", "property": "core-level shift in X-ray photoemission", "of": {"line": "Zr 3d", "reference": "zirconium, in space group 194"}, "method": {"name": "r²SCAN without spin–orbit coupling, with a core electron lifted to the Fermi level on one atom in a supercell of 90 atoms, and the valence electrons relaxed (ΔSCF). Our own script subtracts the reference crystal's result", "program": "VASP 6.6.1", "known_error": "Our only tests on magnets were ten lines of Fe, Co, Ni, NiO, Co₃Sn₂S₂, CuBi₂O₄ and VN (to which r²SCAN gives moments), of which divalent Cu's lay 1.5 eV below the measured one, and the others from 0.7 below to 0.4 above, while in ionic oxides without moments most lines were about 1 eV too high."}, "notes": ["A positive shift is a higher binding energy than the reference's. The initial-state part is from the level's depth in the ground state, and the screening part is positive where the hole is screened less well than in the reference. Satellites, vibrations and surfaces are left out.", "The level's depth is from the crystal's own cell, and the screening part from two runs of the supercell with the same settings, with the hole and without. There the hole's atom is a species of its own, and the others may have softer PAW files.", "The reference was calculated at its measured structure.", "The remaining notes are on the crystal's structure and ground state.", "Without a U, r²SCAN can turn an insulating oxide or halide with moments into a metal.", "r²SCAN can give a metal moments that are too large, or that the real one lacks, and can choose the wrong order."], "caution": "Some of these results are doubtful; see the notes after them.", "values": {"binding_energy_from_the_fermi_level_eV": 180.09, "binding_energy_shift_eV": 1.29, "initial_state_part_eV": 0.03, "screening_part_eV": 1.26, "counted_from": "the Fermi level", "reference_counted_from": "the Fermi level"}, "structure": {"cell": {"a": 5.804, "c": 14.29}, "sites": [["Ba", "2b", 0, 0, 0.25], ["Ba", "4f", "1/3", "2/3", 0.0922], ["Zr", "2a", 0, 0, 0], ["Ru", "4f", "1/3", "2/3", 0.6637], ["O", "6h", 0.5105, 0.021, 0.25], ["O", "12k", 0.1704, 0.3408, 0.5833]], "relaxed_in": "r²SCAN", "starting_structure": "a measured one from the Crystallography Open Database"}, "ground_state": {"method": "r²SCAN", "program": "our DFT code", "energy_above_hull_meV_per_atom": 6, "magnetic_order": "ferromagnetic", "kind_of_order_is_decided_in_this_method": false}, "notes_on_the_results": {"notes": ["The spins were started in the crystal's ferromagnetic order. The reference, zirconium, is calculated with no moments allowed, so any shift includes what the moments themselves do.", "A magnetic oxide or halide that has no gap here may be a false metal, whose orbitals can rearrange throughout the supercell once the hole lowers the symmetry, and so make the hole too cheap. A cell of 30 atoms gives the same cost within 0.1 eV, which shows no sign of such a rearrangement. It doesn't tell whether the real crystal has a gap.", "The remaining notes are on the crystal's structure and ground state.", "The magnetic order is undecided, since the lowest states are too close to rank with confidence.", "The Ru ions lie on a symmetry axis and, by a rough count from the net moment, may have their d level partly filled. Uniform strains that split it led to no clearly lower state, but no run started from a Jahn–Teller distortion that alternates from ion to ion. So r²SCAN could have missed a gap that needs such a distortion, or an order of the orbitals or charges.", "The ground state leaves out spin–orbit coupling, which is strong on Ru, and can change or remove the moments, and with them the order and any gap."]}, "run_times": {"this_property": ["VASP, r²SCAN ground state with its core levels, 2 runs: 45 s (2 atoms, 5,733 k-points) and 14 min (30 atoms, 324 k-points, spin-polarised) on 16 vCPUs.", "VASP, r²SCAN ΔSCF core-level binding energy from a ground state and a core-hole run, 3 runs: from 8.9 min (30 atoms, 81 k-points, spin-polarised) to 44 min (90 atoms, 3×3×3 k-mesh, spin-polarised) on 16 vCPUs (AMD EPYC), summing to 62 min.", "Together these used 21 vCPU-hours.", "Its runs, timed or not, include those on its reference."]}}